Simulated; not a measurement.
{"formula": "AgInAs2Se6", "space_group": "P-31c", "property": "Bader charges", "method": {"name": "r²SCAN+rVV10, with Bader's analysis of the density", "program": "our DFT code", "known_error": "In our tests on over 100 crystals, our DFT code's and VASP's mean charges of an element differed by 0.01 e in the median, and by about 0.3 e at most, in perchlorates, where our DFT code's match a calculation with all the electrons."}, "notes": ["A Bader charge is not an oxidation state: in a salt it's usually smaller, and in an alloy it also counts how the atoms share the space.", "Our own script averages the atoms' charges, and gives any maximum of the density on a bond between two like atoms of a non-metal or metalloid to those atoms.", "The remaining notes are on the crystal's structure and ground state.", "r²SCAN+rVV10 puts Cu's and Ag's filled d levels too high, so such a compound's gap is typically 0.6 to 1.1 eV too narrow, and can close."], "structure": {"cell": {"a": 6.586, "c": 13.594}, "sites": [["Ag", "2c", "1/3", "2/3", 0.25], ["In", "2a", 0, 0, 0.25], ["As", "4f", "1/3", "2/3", 0.6593], ["Se", "12i", -0.0007, 0.319, 0.1165]], "relaxed_in": "r²SCAN+rVV10", "starting_structure": "a calculated one from the Open Quantum Materials Database"}, "values": {"mean_charges_e": {"Ag": 0.37, "In": 1.2, "As": 0.5, "Se": -0.43}, "mean_basin_volumes_Å3": {"Ag": 20.0, "In": 17.2, "As": 18.1, "Se": 30.3}}, "ground_state": {"method": "r²SCAN+rVV10", "program": "our DFT code", "energy_above_hull_meV_per_atom": 63, "magnetic_order": "none"}, "run_times": {"this_property": ["Our DFT code, r²SCAN+rVV10 single point with Bader charges (20 atoms, 108 k-points): 22 s on 16 vCPUs (Intel Xeon)."]}}